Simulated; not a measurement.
{"formula": "FeCo2InC", "space_group": "P4/mmm", "property": "optical response and colour of a metal", "method": {"name": "r²SCAN", "program": "dft", "known_error": "In our tests on 21 metals, its reflectance near 633 nm missed the measured one by 4 percentage points in the median, but by 19 to 28 in copper, TiN and AuAl₂, and in an earlier test by 38 in VN."}, "notes": ["The spectrum is that of independent particles, without local fields or spin–orbit coupling. The free electrons' damping isn't calculated, but taken as 0.1 eV. The transitions between bands are smeared by 0.1 eV, and their lifetimes, which would smooth peaks and dips, are left out.", "A reflectance is a flat surface's at normal incidence, and the colour is that of its mirror reflection in daylight. They and ε are means over polarisations. The film is free-standing and has that mean ε, and the sunlight is AM1.5G. The sphere is far smaller than the wavelength, and a value for a range is a mean over photon energy.", "These are the figures of the magnetic order that is given, and can change much with that order. The plasma energy and colour can be far off if the moments are false.", "The lowest plasmon is taken as the first energy at which ε₁ rises through zero with an ε₂ under 2, or under 5 if that zero is sharp. The strongest peak of energy loss can lie far higher. Over 8 eV ε₁ often grazes zero, so the plasmon can be many eV wide, and another zero could have counted. Its energy hasn't been tested against measurement.", "The remaining notes are on the crystal's structure and ground state.", "r²SCAN puts the magnetic metals Cr, Fe and Co too low in energy beside many of their compounds, so one that has been made can seem unstable, most of all where that element is among its competing phases.", "r²SCAN can give a metal moments that are too large, or that the real one lacks, and can choose the wrong order."], "structure": {"cell": {"a": 3.866, "c": 3.832}, "sites": [["Fe", "1a", 0, 0, 0], ["Co", "2e", 0, 0.5, 0.5], ["In", "1c", 0.5, 0.5, 0], ["C", "1b", 0, 0, 0.5]], "relaxed_in": "r²SCAN", "starting_structure": "a calculated one from the Alexandria database"}, "values": {"unscreened_plasma_energy_of_free_electrons_eV": 3.55, "polarisation_of_plasmon_and_onset": "none, as they are those of the mean ε", "lowest_plasmon_eV": 15.51, "interband_onset_eV": null, "reflectance_percent": {"450 nm": 37, "550 nm": 49, "633 nm": 50, "650 nm": 50}, "permittivity_at_633_nm": {"ε1": 3.2, "ε2": 19}, "interband_ε2": {"0.5 eV": 14, "0.75 eV": 27, "1 eV": 29, "1.25 eV": 23, "1.5 eV": 21, "2 eV": 19, "3 eV": 9.1, "5 eV": 11}, "colour_CIELAB": {"L*": 75, "a*": -2, "b*": 11, "C*": 12}, "sunlight_absorbed_by_an_opaque_piece_percent": 50, "daylight_through_a_10_nm_film_percent": 28, "width_of_hyperbolic_range_eV": 0.0, "absorption_of_a_small_sphere_in_water_um2_per_um3": {"400 to 700 nm": 17, "700 to 1350 nm": 5.4}, "mean_interband_ε2_from_800_to_2500_nm": 24}, "ground_state": {"method": "r²SCAN", "program": "dft", "energy_above_hull_meV_per_atom": 222, "magnetic_order": "ferromagnetic"}, "notes_on_the_results": {"notes": ["The free electrons' plasma energy is 3.55 eV (3.6 across c and 3.5 along c). The mean ε₁ first rises through zero at 0.57 eV, but with an ε₂ of 23 that is too damped to count as a plasmon. The lowest zero that is sharp, or has little loss, is the plasmon at 15.51 eV.", "Up to 8 eV, the mean ε₂ of the transitions between bands has local peaks of 31 at 0.9 eV and 14 at 5.3 eV. It is already over 1 at 0.3 eV, the lowest energy that is looked at, so no onset is given. A clear window, in which it stays under 1 just above the plasmon, is looked for only where the plasmon lies under 5 eV.", "At 633 nm, depending on the polarisation, it reflects 49% across c and 53% along c, a contrast of 4 points.", "Between 0.5 and 5 eV, a small sphere of it in water absorbs with its most prominent peak at 2.68 eV, where its cross-section for each volume is 24 μm² per μm³ and ε is −1.6 + 11i for the polarisation that absorbs most. By 5 eV that cross-section has risen further, to 32. The sphere's plasmon needs ε₁ near −3.5 and a small ε₂.", "From 2.16 eV to 2.79 eV, ε₁ is negative for one polarisation and positive for another. But to count as hyperbolic it has to be larger in size than ε₂ in both, and no such range is 0.05 eV wide. Within that stretch it comes nearest at 2.63 eV, where ε is 1.8 + 9.5i across c and −2.2 + 11i along c."]}, "run_times": {"this_property": ["r²SCAN single point with independent-particle optics (5 atoms, 2,000 k-points, 71 bands, k·p interpolation between the k-points, spin-polarised): 2.2 min on 4 vCPUs (AMD EPYC)."]}}